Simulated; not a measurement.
{"formula": "In2VCl2F2", "space_group": "C2/m", "property": "effective masses", "method": {"name": "r²SCAN+U+rVV10 without spin–orbit coupling or phonons, as the bare bands' conductivity masses, averaged over each edge's carriers at 300 K", "program": "The DFT code and BoltzTraP2 26.3.1"}, "notes": ["The layers lie in the ab plane.", "A carrier's mass is the harmonic mean over directions.", "The distance to the next band is the least at one k-point, among the states within 0.1 eV of the edge.", "The masses are averaged over magnetic domains.", "Spin–orbit coupling on its heavy atoms can change the masses markedly.", "The moments are held in their order, which a real crystal may have lost at 300 K. Another order, even of nearly the same energy, can halve or double a heavy mass.", "These masses can depend strongly on the U, and with the same U two codes differed by a quarter in one of our tests. Real carriers in such a crystal may hop as small polarons, which are left out.", "The remaining notes are on the crystal's structure and ground state.", "In our tests on five chlorides and bromides, the gap in r²SCAN with a U was up to 1.5 eV too narrow. We have tested no fluoride, whose gap may be several eV too narrow.", "r²SCAN+U+rVV10 can choose the wrong magnetic order, or give one to a crystal that really has none."], "caution": "Some of these results are doubtful; see the notes after them.", "structure": {"cell": {"a": 12.476, "b": 3.534, "c": 8.093, "beta": 123.74}, "sites": [["In", "4i", 0.1664, 0, 0.7277], ["V", "2a", 0, 0, 0], ["Cl", "4i", 0.4228, 0, 0.7413], ["F", "4i", 0.1801, 0, 0.0421]], "relaxed_in": "r²SCAN+U+rVV10 (U = 1 eV on V)", "starting_structure": "a calculated one from the Alexandria database"}, "values": {"electron_mass_mₑ": 0.65, "electron_masses_by_direction_mₑ": {"along b": 0.26, "at 4° from [10−1]": 1.8, "at 24° from [101]": 6.1}, "electron_mass_within_layers_mₑ": 0.46, "electron_density_of_states_mass_mₑ": 1.9, "effective_density_of_conduction_states_at_300_K_per_cm3": 6.8e+19, "distance_to_the_next_conduction_band_of_its_spin_eV": 0.55, "hole_mass_mₑ": 5.1, "hole_masses_by_direction_mₑ": {"at 10° from the normal to the bc plane": 3.0, "along b": 5.4, "at 10° from c": 17}, "hole_mass_within_layers_mₑ": 4.2, "hole_density_of_states_mass_mₑ": 8.5, "effective_density_of_valence_states_at_300_K_per_cm3": 6.3e+20, "distance_to_the_next_valence_band_of_its_spin_eV": 0.0}, "ground_state": {"method": "r²SCAN+U+rVV10", "program": "dft", "energy_above_hull_meV_per_atom": 47, "magnetic_order": "antiferromagnetic"}, "notes_on_the_results": {"notes": ["The magnetic cell is twice as large as the crystal's primitive cell. That folds the bands, so the next band can be the same one, brought from another wavevector."], "on_the_method": {"known_error": "We have no test on magnets or on bands as narrow as its holes', whose masses depend strongly on the functional and the U, and whose real carriers often hop as small polarons."}}, "run_times": {"this_property": ["r²SCAN+U+rVV10 single point with band energies, 6 runs (14 atoms, 144 k-points, spin-polarised): from 14 s (bands at 2 k-points) to 50 s (bands at 320 k-points) on 16 vCPUs, summing to 3.1 min.", "BoltzTraP2, band interpolation and Boltzmann transport (14 atoms, 8 bands, 596 irreducible k-points): 9 s on 4 vCPUs (Intel Xeon).", "Together these used 50 vCPU-minutes."]}}